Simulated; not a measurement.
{"formula": "Mg2CdZnS4", "space_group": "I-42m", "property": "orbital make-up of the electronic states", "method": {"name": "r²SCAN, with Löwdin's projections of the states", "program": "our DFT code", "known_error": "In our tests on 61 crystals, our DFT code and VASP agreed within 0.05 eV on a centre and 1 point on a share nine times in ten, but another choice of orbitals often changes a share by 10 to 60% of itself, and typically moves a centre by 0.1 eV, or by 0.3 for an early metal's d and 0.7 for a metal's p."}, "notes": ["Our DFT code projects the states on free atoms' orbitals, made orthogonal by Löwdin's method, and our own script averages over energy, so counts and shares are approximate.", "A shell's centre is the mean energy of the middle 80% of its filled states, over all its element's atoms, and its marks are the means around their 10% and 90% points. Its count includes its share of the bonds, so a formally empty shell has one too.", "In our tests against measurement (in arXiv:1505.05245 and arXiv:2007.11150), r²SCAN put the d states of Zn and Cd 1.6 to 3.2 eV too high.", "Energies are from the valence-band top, and states are counted down to −17 eV. A shell may have gaps between its marks, so its centre is a mean and needn't be a level. Weight in a distant band can pull a mark far out, and the centre too.", "The shares of the highest filled and the lowest empty state are means over any states that are degenerate with them. Those within 0.3 eV can differ, since a flatter band nearby can outweigh that state.", "The remaining notes are on the crystal's structure and ground state.", "The gap in r²SCAN is typically 20 to 30% too narrow, by our tests."], "caution": "Some of these results are doubtful; see the notes after them.", "values": {"filled_shells": {"Cd 4d": {"electrons_per_atom": 10.0, "centre_eV": -7.24, "lower_mark_eV": -7.3, "upper_mark_eV": -6.9}, "Zn 3d": {"electrons_per_atom": 10.0, "centre_eV": -5.54, "lower_mark_eV": -5.6, "upper_mark_eV": -4.9}, "S 3p": {"electrons_per_atom": 5.4, "centre_eV": -1.73, "lower_mark_eV": -3.8, "upper_mark_eV": -0.5}}, "shares_within_0.3_eV_of_the_valence_band_top_percent": {"S 3p": 92, "Zn 3d": 3, "Cd 4d": 2, "the rest": 2}, "shares_within_0.3_eV_of_the_conduction_band_bottom_percent": {"S 3p": 9, "the rest": 91}, "shares_of_the_highest_filled_state_percent": {"S 3p": 93, "Zn 3d": 3, "Cd 4d": 2, "the rest": 2}, "shares_of_the_lowest_empty_state_percent": {"S 3p": 4, "the rest": 96}}, "structure": {"cell": {"a": 5.669, "c": 11.184}, "sites": [["Mg", "4d", 0, 0.5, 0.25], ["Cd", "2a", 0, 0, 0], ["Zn", "2b", 0, 0, 0.5], ["S", "8i", 0.2348, 0.2348, 0.3748]], "relaxed_in": "r²SCAN", "starting_structure": "a calculated one from the Alexandria database"}, "ground_state": {"method": "r²SCAN", "program": "our DFT code", "energy_above_hull_meV_per_atom": 22, "magnetic_order": "none"}, "notes_on_the_results": {"notes": ["The rest of the states lies in shells that aren't named, such as most elements' outer s, or in no orbital, as between the atoms. At the conduction-band bottom it is so large that the named shells are a poor description. Most metals' empty p shells aren't projected on, so their neighbours' counts and shares take in part of that weight."]}, "run_times": {"this_property": ["Our DFT code, r²SCAN single point with density of states (8 atoms, 5×5×5 k-mesh, 11×11×11 k-mesh for the density of states): 14 s on 16 vCPUs (AMD EPYC)."]}}